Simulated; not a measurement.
{"formula": "As2SeS2", "space_group": "P2_1/c", "property": "point defect", "of": {"defect": "S vacancy", "site": ["S", "4e", 0.3688, 0.6313, 0.3831]}, "method": {"name": "DD-RSH-CAM supercell at one k-point, with the atoms held where r²SCAN+rVV10 left them after a search in PBEsol, and corrected for its size", "program": "VASP 6.6.1, with our DFT code for the band gap and the permittivities, and pydefect 0.10.1 for the correction", "known_error": "Seven anion vacancies' levels were 0.2 eV from measured ones on average."}, "notes": ["The remaining notes are on the crystal's structure and ground state.", "The gap in r²SCAN+rVV10 is typically 20 to 30% too narrow, by our tests."], "caution": "Some of these results are doubtful; see the notes after them.", "structure": {"cell": {"a": 4.483, "b": 9.458, "c": 11.921, "beta": 107.48}, "sites": [["As", "4e", 0.053, 0.1288, 0.2785], ["As", "4e", 0.2881, 0.673, 0.9833], ["Se", "4e", 0.1802, 0.0825, 0.6633], ["S", "4e", 0.0602, 0.7044, 0.5987], ["S", "4e", 0.3688, 0.6313, 0.3831]], "relaxed_in": "r²SCAN+rVV10", "starting_structure": "a calculated one from the Alexandria database"}, "values": {"host_band_gap_eV": 1.96, "stable_charges": [2, 0], "further_charges_may_be_stable": true, "transition_levels": [{"charges": "+2/0", "above_valence_band_eV": 0.58, "below_conduction_band_eV": 1.37}]}, "ground_state": {"method": "r²SCAN+rVV10", "program": "our DFT code", "energy_above_hull_meV_per_atom": 20, "magnetic_order": "none"}, "notes_on_the_results": {"notes": ["Charges from +2 to 0 were calculated, in a supercell of 60 atoms whose images lie 9.5 Å apart. There, at one mean-value k-point, away from Γ, VASP relaxed eight defect structures with PBEsol, and then, with r²SCAN+rVV10, the best at each charge that the defect held. A relaxation stops, often at its first step in the second functional, once it is predicted to gain under 4 meV more in the first or 8 meV in the second, and that gain is counted. One that runs out of steps may have up to 50 meV left. The size correction (after Kumagai and Oba) uses a static permittivity of 7.8 to 15.4 by axis. Of two sites it is on the one that is lowest at a charge of +2, by 0.05 eV in PBEsol. Its other charges were started only there, and on another site its levels may differ.", "VASP then ran DD-RSH-CAM on three of the defect's structures and on the perfect cell, with the atoms held. Those are the states that were stable in r²SCAN or might become so, and the hybrid hasn't tested any other charge. The valence-band top is the perfect cell's highest level, moved by r²SCAN's step from its k-point to the true top, and the gap of 2.0 eV is DD-RSH-CAM's by our DFT code. DD-RSH-CAM's share of exact exchange falls from 100% at short range to 12% at long range, which is the inverse of the crystal's electronic permittivity, and is half way between at 0.4 Å.", "As the Fermi level rises through the gap, the defect's charge seems to go from +2 to 0. (+2/0) lies 0.58 eV above the valence-band top and 1.37 eV below the conduction-band bottom. It takes more than one electron at once, but there the charge +1 lies 0.01 eV higher, so near that a negative U isn't shown. No negative state was found to be stable in the gap.", "Counting from the valence-band top, the study from r²SCAN+rVV10's energies, in HSE06's gap of 1.8 eV, has (+2/0) at 0.44 eV. That puts (+2/0) 1.35 eV below HSE06's conduction-band bottom.", "At a charge of +2, its 2 nearest As (at first 2.26 to 2.29 Å away) move by 0.5 to 0.8 Å outwards. At a charge of 0, its 2 nearest As (at first 2.26 to 2.29 Å away) move by up to 0.7 Å inwards.", "No run was made at a negative charge, since the search stops where PBEsol shows no level of the defect's own for more electrons, so such a state isn't ruled out.", "The study in r²SCAN has these doubts, which the hybrid hasn't tested. A separate search, for the crystal's doping limits, found this defect lower, with a formation energy at the valence-band top of 4.02 eV at a charge of −2, though perhaps on another site. So a stable charge or a level may be missing or wrong here.", "The remaining notes are on the crystal's structure and ground state.", "The crystal lies 20 meV per atom above another structure of this formula, one from our own calculations in space group P2_1/c too but with its atoms arranged differently."]}, "run_times": {"this_property": ["Our DFT code, r²SCAN DFPT permittivity and Born charges with their ground state (20 atoms, 48 k-points, further k-points of its own for the field's response): 6 s on one H100 GPU.", "Our DFT code, RPA@r²SCAN dielectric matrix at one q-point with its ground state (20 atoms, 2 k-points, 2,011 empty bands, 150 eV screening cutoff): 66 s on 16 vCPUs (AMD EPYC).", "Our DFT code, DD-RSH-CAM single point (20 atoms, 45 k-points): 4.0 min on 32 vCPUs (AMD EPYC).", "Our DFT code, DD-RSH-CAM's screened stand-in single point with band energies (20 atoms, 45 k-points, bands at 2 k-points): 4.7 min on 32 vCPUs (AMD EPYC).", "Our DFT code, r²SCAN single point, 2 runs (20 atoms): 12 s (20 k-points) and 32 s (84 k-points) on 4 vCPUs (Intel Xeon 6975P-C).", "Our DFT code, r²SCAN single point with band energies, 2 runs (20 atoms, 20 k-points): 24 s (bands at 19 k-points) and 32 s (bands at 63 k-points) on 4 vCPUs.", "Our DFT code, r²SCAN single point with band energies (20 atoms, 48 k-points, bands at 4 k-points): 7 s on 16 vCPUs (AMD EPYC).", "Our DFT code, HSE06 single point with band energies (20 atoms, 45 k-points, bands at 2 k-points): 4.6 min on 32 vCPUs (AMD EPYC).", "Our DFT code, r²SCAN DFPT Γ-point phonons, permittivity and Born charges with their ground state (20 atoms, 48 k-points, further k-points of its own for the field's response): 8 s on one H100 GPU.", "pydefect, finite-size charge corrections, 9 runs: 2 to 3 s each on 4 vCPUs (Intel Xeon), summing to 22 s.", "Its runs, timed or not, include those on the perfect crystal, and the semilocal search for the defect's structures."]}}